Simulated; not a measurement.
{"formula": "Sr4Bi2O9", "space_group": "P2_1/c", "property": "point defect", "of": {"defect": "Li on Sr's site", "site": ["Sr", "4e", 0.1592, 0.001, 0.6673]}, "method": {"name": "r²SCAN supercell at one k-point, searched from several starting structures in PBEsol, corrected for its size, and set against HSE06's band edges", "program": "VASP 6.6.1, with our DFT code for the band edges and the permittivity, and pydefect 0.10.1 for the correction", "known_error": "Twenty-four acceptors' levels were 0.26 eV from measured ones on average, and mostly too deep; formation energies were 0.5 eV off for Schottky and Frenkel pairs, nearly all in halides, and a like calculation of neutral oxygen vacancies was 0.8 eV off."}, "notes": ["The remaining notes are on the crystal's structure and ground state.", "The gap in r²SCAN is typically 20 to 30% too narrow, by our tests."], "caution": "Some of these results are doubtful; see the notes after them.", "structure": {"cell": {"a": 8.45, "b": 6.124, "c": 19.716, "beta": 114.96}, "sites": [["Sr", "4e", 0.0718, 0.0525, 0.8293], ["Sr", "4e", 0.1592, 0.001, 0.6673], ["Sr", "4e", 0.2499, 0.5528, 0.0097], ["Sr", "4e", 0.4177, 0.0477, 0.1667], ["Bi", "2a", 0, 0, 0], ["Bi", "2b", 0.5, 0, 0], ["Bi", "4e", 0.3303, 0.5069, 0.8376], ["O", "4e", 0.0912, 0.2107, 0.5548], ["O", "4e", 0.143, 0.6637, 0.5986], ["O", "4e", 0.1518, 0.0513, 0.3792], ["O", "4e", 0.194, 0.1896, 0.2462], ["O", "4e", 0.2166, 0.7133, 0.2788], ["O", "4e", 0.2256, 0.5388, 0.4666], ["O", "4e", 0.4623, 0.0336, 0.6907], ["O", "4e", 0.4697, 0.2046, 0.9065], ["O", "4e", 0.4967, 0.7176, 0.9353]], "relaxed_in": "r²SCAN", "starting_structure": "a guess, made by putting other elements into another crystal's structure, and relaxing or resizing it with learned potentials"}, "values": {"host_band_gap_eV": 2.36, "stable_charges": null, "transition_levels": [{"charges": "+2/+1", "above_valence_band_eV": null, "below_conduction_band_eV": null}, {"charges": "+1/-1", "above_valence_band_eV": null, "below_conduction_band_eV": null}], "formation_energy_with_fermi_level_at_valence_band_top_eV": {"+2": -0.79, "+1": null, "-1": 3.0}, "formation_energy_with_fermi_level_in_mid_gap_eV": null, "growth_for_these_energies": {"chemical_potentials_from_elements_at_0_K_eV": {"Li": -2.84, "Sr": -5.09}, "in_equilibrium_with": ["solid Sr₆Bi₂O₁₁ (structure by analogy)", "solid Sr₂Bi₂O₅ from the Materials Project", "solid LiSr₃BiO₆ from the Materials Project"]}, "unpaired_electrons": {"+2": 1, "+1": 0, "-1": 0}}, "ground_state": {"method": "r²SCAN", "program": "our DFT code", "energy_above_hull_meV_per_atom": 0, "magnetic_order": "none"}, "notes_on_the_results": {"notes": ["Charges from +3 to −1 were calculated, in a supercell of 120 atoms whose images lie 10.4 Å apart. There, at one mean-value k-point, away from Γ, VASP relaxed 17 defect structures with PBEsol, and then, with r²SCAN, the best at each charge that the defect held. A relaxation stops, often at its first step in the second functional, once it is predicted to gain under 4 meV more in the first or 8 meV in the second, and that gain is counted. One that runs out of steps may have up to 50 meV left. The size correction (after Kumagai and Oba) uses a static permittivity of 16 to 25 by axis. Of three sites it is on the one that is lowest at a charge of −1, by 0.41 and 0.48 eV in PBEsol. Its other charges were started only there, and on another site its levels may differ. Of the four sites that Sr has, only three were calculated.", "Aligned by the mean electrostatic potential, HSE06's valence-band top lies 0.78 eV below r²SCAN's, and its conduction-band bottom 0.15 eV above r²SCAN's, whose gap is 1.43 eV with the supercell's settings. These values leave out spin–orbit coupling, which widens the ground state's gap by 0.03 eV. Unless it is said below, a deep level stays put while those edges move, so its depth changes by that edge's shift.", "At a charge of −1, it has 6 O at 2.05 to 2.54 Å, where Sr had 6 O at 2.39 to 2.44 Å, and lies 0.3 Å off the site. At a charge of +2, with one unpaired electron and 87% of the atoms' spin on two O, it has 5 O at 1.95 to 2.59 Å, where Sr had 6 O at 2.39 to 2.44 Å (of which 1 O is now 2.71 Å away), and lies 0.7 Å off the site, and one O atom has moved 1.8 Å off its site, and two O have formed a bond of 1.34 Å.", "By these energies the crystal can't form from O₂ at 1000 K and 1 bar (−1.10 eV for O), so the growth that needs the least of that gas is taken, whether or not it is the best.", "Not every starting structure settled in the search for a distortion that traps an electron at a charge of +1, so a lower state at a charge of 0 may have been missed.", "These further numbers aren't settled. By r²SCAN's own states, at +3, +2, +1 and −1, (+2/−1) lies 1.10 eV below the conduction-band bottom. With a calculated band mass of 4.6 free-electron masses, a hydrogen-like model would bind the hole at a charge of 0 by roughly 0.17 eV, though it doesn't hold for so tight an orbit.", "The closed shell at a charge of +1 came out unstable beside a stable open one, from whose structure it wasn't started. So a lower form or spin of it may have been missed, and its energy and levels aren't settled. That charge may be the lowest in mid-gap, so the energy there isn't settled. A charge of 0 may be stable too, since there is only a bound on its energy.", "These numbers aren't settled, and are only for information. The charges that came out stable are +2 and −1. With the Fermi level at the valence-band top, the formation energy came out at 0.41 eV at a charge of +3 and 0.57 eV at +1. Counted from the valence-band top, the runs put the level (+2/−1) at 1.26 eV. In mid-gap the formation energy came out at 1.57 eV.", "With the Fermi level less than 0.40 eV above the valence-band top its energy is below zero, so it would form until it had pushed the Fermi level back.", "Its structure at a charge of +1 isn't described here, and may differ by bonds that are broken or made. Only the nearest neighbours are listed, so longer bonds may be left out."]}, "run_times": {"this_property": ["Our DFT code, r²SCAN single point (60 atoms, 12 k-points): 12 s on 16 vCPUs (Intel Xeon).", "Our DFT code, HSE06 single point with band energies (60 atoms, 8 k-points, bands at 3 k-points): 4.8 min on 32 vCPUs (Intel Xeon).", "Our DFT code, r²SCAN single point with band energies (60 atoms, 30 k-points, bands at 4 k-points): 33 s on 16 vCPUs (Intel Xeon).", "Our DFT code, r²SCAN DFPT Γ-point phonons, permittivity and Born charges with their ground state (60 atoms, 24 k-points, further k-points of its own for the field's response): 22 min on 16 vCPUs (Intel Xeon).", "pydefect, finite-size charge corrections, 22 runs: 2 to 5 s each on 4 vCPUs, summing to 60 s.", "Its runs, timed or not, include those on the perfect crystal, and any on an element, but not those behind its hull of competing phases."]}}